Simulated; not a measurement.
{"formula": "Fe4NiPd3", "space_group": "C2/m", "property": "magnetic ground state among collinear orders", "method": {"name": "r²SCAN", "program": "dft", "known_error": "On metals of V to Ni other than oxides and halides in our tests, it told rightly whether a magnet has a net moment or is an antiferromagnet in 82 of 96, made strong magnets' net moments 14% too large on average, and gave moments to 13 of 22 that have no magnetic order. Its competing phases and elements may have used any of our builds. Put on one zero, their energies agreed within 0.13 meV per atom in nine of ten, but about one magnetic run in fifty ended in another state."}, "notes": ["The moments are spins alone, and a site's is that within a sphere whose radius is about 0.4 of its atom's shortest bond.", "A label such as Fe1 counts that element's sites, in the structure's order.", "Moments that are too large can reverse the polarisation's sign, as they do in iron.", "r²SCAN puts the magnetic metals Cr, Fe and Co too low in energy beside many of their compounds, so one that has been made can seem unstable, most of all where that element is among its competing phases.", "In our tests r²SCAN made most magnetic metals' net moments too large, a few by over half. A weak moment can be several times too large, and even a large one may not be real."], "caution": "Some of these results are doubtful; see the notes after them.", "values": {"magnetic_order": "ferromagnetic", "kind_of_order_is_decided_in_this_method": true, "net_moment_μB_per_formula_unit": 13.83, "magnetisation_T": 1.54, "site_moments_μB": {"Fe1": 3.06, "Fe2": 3.21, "Ni": 0.85, "Pd1": 0.24, "Pd2": 0.39}, "spin_polarisation_at_fermi_level_percent": -59, "list_of_orders": [{"order": "parallel spins", "energy_meV_per_magnetic_atom": 0}, {"order": "spins opposed in none of the Fe1–Fe2 pairs at 2.51 Å, none of the Fe1–Fe1 pairs at 2.60 Å, none at 2.63 Å and all of the Fe2–Fe2 pairs at 4.38 Å", "energy_meV_per_magnetic_atom": 32}, {"order": "spins opposed in none of the Fe1–Fe2 pairs at 2.51 Å, none of the Fe1–Fe1 pairs at 2.60 Å, all at 2.63 Å and none of the Fe2–Fe2 pairs at 4.38 Å", "energy_meV_per_magnetic_atom": 98}, {"order": "spins opposed in all of the Fe1–Fe2 pairs at 2.51 Å, none of the Fe1–Fe1 pairs at 2.60 Å, all at 2.63 Å and none of the Fe2–Fe2 pairs at 4.38 Å", "energy_meV_per_magnetic_atom": 253}]}, "structure": {"cell": {"a": 17.353, "b": 2.747, "c": 4.421, "beta": 94.98}, "sites": [["Fe", "4i", 0.2425, 0, 0.2457], ["Fe", "4i", 0.3792, 0, 0.8097], ["Ni", "2a", 0, 0, 0], ["Pd", "2d", 0, 0.5, 0.5], ["Pd", "4i", 0.1324, 0, 0.7005]], "relaxed_in": "r²SCAN", "starting_structure": "a calculated one from the Alexandria database"}, "ground_state": {"method": "r²SCAN", "program": "dft", "energy_above_hull_meV_per_atom": 80}, "notes_on_the_results": {"notes": ["By their coarse meshes of k-points, the list's energies can be several meV off.", "The polarisation is averaged over about 0.1 eV, and is negative since it favours the minority spin.", "This is the lowest state found from 26 collinear starts. The list's distances and energies, per Fe or Ni atom, are from rougher runs with fewer k-points, on the structure relaxed from parallel spins. With the two compared states relaxed and with the full k-points, the best other state lies 30 meV per Fe or Ni atom higher. The list leaves out further states, from +104 up."]}}